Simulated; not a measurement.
{"formula": "MnNi3Zn4", "space_group": "Immm", "property": "optical response and colour of a metal", "method": {"name": "r²SCAN", "program": "dft", "known_error": "In our tests on 21 metals, its reflectance near 633 nm missed the measured one by 4 percentage points in the median, but by 19 to 28 in copper, TiN and AuAl₂, and in an earlier test by 38 in VN."}, "notes": ["The spectrum is that of independent particles, without local fields or spin–orbit coupling. The free electrons' damping isn't calculated, but taken as 0.1 eV. The transitions between bands are smeared by 0.1 eV, and their lifetimes, which would smooth peaks and dips, are left out.", "A reflectance is a flat surface's at normal incidence, and the colour is that of its mirror reflection in daylight. They and ε are means over polarisations. The film is free-standing and has that mean ε, and the sunlight is AM1.5G. The sphere is far smaller than the wavelength, and a value for a range is a mean over photon energy.", "These are the figures of the magnetic order that is given, and can change much with that order. The plasma energy and colour can be far off if the moments are false.", "The lowest plasmon is taken as the first energy at which ε₁ rises through zero with an ε₂ under 2, or under 5 if that zero is sharp. The strongest peak of energy loss can lie far higher. Over 8 eV ε₁ often grazes zero, so the plasmon can be many eV wide, and another zero could have counted. Its energy hasn't been tested against measurement.", "The remaining notes are on the crystal's structure and ground state.", "r²SCAN can give a metal moments that are too large, or that the real one lacks, and can choose the wrong order."], "values": {"unscreened_plasma_energy_of_free_electrons_eV": 4.78, "least_unscreened_plasma_energy_over_polarisations_eV": 3.62, "polarisation_of_plasmon_and_onset": "along a", "lowest_plasmon_eV": 13.37, "interband_onset_eV": null, "reflectance_percent": {"450 nm": 50, "550 nm": 57, "633 nm": 65, "650 nm": 65}, "permittivity_at_633_nm": {"ε1": -10, "ε2": 19}, "interband_ε2": {"0.5 eV": 87, "0.75 eV": 55, "1 eV": 41, "1.25 eV": 35, "1.5 eV": 31, "2 eV": 18, "3 eV": 14, "5 eV": 6.8}, "plasmonic_quality_−ε1/ε2_at_633_nm": 0.52, "colour_CIELAB": {"L*": 80, "a*": 4, "b*": 7, "C*": 8}, "sunlight_absorbed_by_an_opaque_piece_percent": 36, "daylight_through_a_10_nm_film_percent": 27, "width_of_hyperbolic_range_eV": 0.0, "absorption_of_a_small_sphere_in_water_um2_per_um3": {"400 to 700 nm": 17, "700 to 1350 nm": 4.1}, "mean_interband_ε2_from_800_to_2500_nm": 46}, "structure": {"cell": {"a": 3.361, "b": 3.774, "c": 15.436}, "sites": [["Mn", "2a", 0, 0, 0], ["Ni", "2c", 0.5, 0.5, 0], ["Ni", "4j", 0.5, 0, 0.1248], ["Zn", "4i", 0, 0, 0.2494], ["Zn", "4j", 0.5, 0, 0.3796]], "relaxed_in": "r²SCAN", "starting_structure": "a calculated one from the Alexandria database"}, "ground_state": {"method": "r²SCAN", "program": "dft", "energy_above_hull_meV_per_atom": 39, "magnetic_order": "ferromagnetic"}, "notes_on_the_results": {"notes": ["The free electrons' plasma energy is 4.78 eV (5.6 along a, 4.9 along b and 3.6 along c). The plasmon is given for light polarised along a, where the crystal conducts best. That polarisation's ε₁ first rises through zero at 2.54 eV, but with an ε₂ of 14 that is too damped to count as a plasmon. The lowest zero that is sharp, or has little loss, is the plasmon at 13.37 eV.", "For light polarised along a, the ε₂ of the transitions between bands is already over 1 at 0.3 eV, the lowest energy that is looked at, so no onset is given. A clear window, in which it stays under 1 just above the plasmon, is looked for only where the plasmon lies under 5 eV.", "At 633 nm, depending on the polarisation, it reflects 61% along a, 65% along b and 68% along c, a contrast of 7 points.", "The absorption of a small sphere of it in water has no strong, clear peak between 0.5 and 5 eV, but rises to 78 μm² per μm³ by 5 eV. The sphere's plasmon needs ε₁ near −3.5 and a small ε₂.", "From 0.49 eV to 1.03 eV, ε₁ is negative for one polarisation and positive for another, and that is the widest of several such stretches. But to count as hyperbolic it has to be larger in size than ε₂ in both, and no such range is 0.05 eV wide. Within that stretch it comes nearest at 0.66 eV, where ε is −83 + 66i along a, −39 + 76i along b and 4.9 + 71i along c."]}, "run_times": {"this_property": ["r²SCAN single point with independent-particle optics (8 atoms, 1,024 k-points, 512-point k-mesh for the optics, 115 bands, k·p interpolation between the k-points, spin-polarised): 79 s on 16 vCPUs (AMD EPYC)."]}}